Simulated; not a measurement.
{"formula": "Bi2Te3", "space_group": "R-3m", "property": "a dopant's or impurity's charge states, levels and formation energy", "of": {"defect": "La on Bi's site"}, "series": ["Guests on Bi's site in Bi2Te3 (R-3m)", "La on Bi's site in different crystals"], "results": {"r²SCAN+rVV10": {"method": {"name": "r²SCAN+rVV10 supercell at one k-point, searched from several starting structures in PBEsol, corrected for its size, and set against HSE06's band edges, with the energies of the states that are stable or nearly so from a larger supercell of 95 atoms at four k-points", "program": "VASP 6.6.1 for the supercells and the alignment of the band edges, and our DFT code for the host's permittivities, gap in HSE06 and competing phases, with our own scripts for the search, the relaxations and the size correction", "known_error": "As it's run here, against 16 measured levels of s and p elements on a site (12 in Si or Ge), this method was 0.09 eV off on average, or 7% of the gap (34% at worst), where guessing mid-gap is 31% off. That passed our mark. It gave no value for 2 more. For impurities of all sorts it missed our pass mark in Ge, since it lacked over a fifth of the levels and it often mistook the change from one guest to another: 29 levels were 24% of the gap off on average, and mostly too high. The tests of the method as it's run here weren't blind: the calculation, and our rules for which values count, were refined after results on those cases had been seen, though nothing was fitted to them. Formation energies were checked only for 8 interstitial 3d metals in Si, and were 0.43 eV (16%) from measured ones on average, and mostly too low.", "formation_energies": "They are VASP's, all lowered by 0.01 eV, which is our DFT code's difference from it on single points at a charge of 0, each with its own elements. That is because VASP's PAW files here are lighter."}, "values": {"host_band_gap_in_HSE06_eV": 0.84, "stable_charges": [0], "transition_levels": [], "formation_energy_with_fermi_level_at_valence_band_top_eV": {"0": 0.58}, "formation_energy_with_fermi_level_in_mid_gap_eV": 0.58, "growth_for_these_energies": {"favours_the_defect": "most", "chemical_potentials_from_elements_at_0_K_eV": {"La": -4.04, "Bi": 0.0}, "in_equilibrium_with": ["solid Bi₈Te₇ from the Materials Project", "solid La₁₀Te₁₉ (structure from our own calculations)"]}}, "bader_charges": {"method": "Bader's partition of r²SCAN+rVV10's density in our DFT code, on VASP's structures and spins, in units of e. They are usually much smaller than formal charges.", "by_the_cell's_charge": {"0": {"guest": 1.73, "atom_that_it_replaces": 0.74, "nearest_neighbours": [{"element": "Te", "count": 6, "mean_charge": -0.7, "in_the_perfect_crystal": -0.54}]}}}, "second_code": {"method": "Our DFT code repeated the stable states in r²SCAN+rVV10 as single points on VASP's structures and spins, with its own PAW files and its own energies of the elements. It then searched each for a lower electronic state, with the spin free and the atoms held. The structures, the band edges, any change in a larger supercell and any hydrogen-like estimate are taken from the first calculation, so those aren't checked.", "formation_energy_from_the_elements_in_mid_gap": {"VASP_eV": -3.46, "dft_eV": -3.46, "difference_as_percent": -0.2}, "search_by_charge": {"0": "It found no state more than 0.05 eV lower."}}}, "HSE06": {"method": {"name": "HSE06 supercell at one k-point, with the atoms relaxed from where r²SCAN+rVV10 left them after a search in PBEsol, and corrected for its size, with r²SCAN+rVV10's changes of energy in a larger supercell of 95 atoms at four k-points", "program": "Our DFT code, after the semilocal runs in VASP 6.6.1, with our own scripts for the search, the relaxations and the size correction", "known_error": "As it's run here, against 18 measured levels of s and p elements on a site (13 in Si or Ge), this method was 0.08 eV off on average, or 9% of the gap (36% at worst), and mostly too high, where guessing mid-gap is 32% off. That passed our mark. For impurities of all sorts it missed our pass mark in Ge, since it lacked over a fifth of the levels and it often mistook the change from one guest to another: 30 levels were 24% of the gap off on average, and mostly too high. The tests of the method as it's run here weren't blind: the calculation, and our rules for which values count, were refined after results on those cases had been seen, though nothing was fitted to them."}, "values": {"host_band_gap_eV": 0.86, "stable_charges": [0], "transition_levels": []}, "second_code": {"method": "For a random sample, VASP repeated this study in HSE06 with its own PAW files, from the same structures of r²SCAN's, which it relaxed. It shares the host's gap, the step from the supercell's k-point to the valence-band top, the permittivity and r²SCAN's changes in a larger supercell. It tried only the spins that r²SCAN had, and made no search for a lower state.", "formation_energy_from_the_elements_in_mid_gap": {"dft_eV": -3.55, "VASP_eV": -3.58, "difference_as_percent": -0.8}, "result": "Neither code has a settled deep level."}}, "DD-RSH-CAM": {"method": {"name": "DD-RSH-CAM supercell at one k-point, with the atoms relaxed from where r²SCAN+rVV10 left them after a search in PBEsol, and corrected for its size, with r²SCAN+rVV10's changes of energy in a larger supercell of 95 atoms at four k-points", "program": "Our DFT code, after the semilocal runs in VASP 6.6.1, with our own scripts for the search, the relaxations and the size correction", "known_error": "As it's run here, against 16 measured levels of s and p elements on a site (13 in Si or Ge), this method was 0.10 eV off on average, or 10% of the gap (42% at worst), and mostly too high, where guessing mid-gap is 31% off. That passed our mark. It gave no value for 2 more. For impurities of all sorts it missed our pass mark in Ge, since it lacked over a fifth of the levels and it often mistook the change from one guest to another: 30 levels were 23% of the gap off on average, and mostly too high. The tests of the method as it's run here weren't blind: the calculation, and our rules for which values count, were refined after results on those cases had been seen, though nothing was fitted to them."}, "values": {"host_band_gap_eV": 0.7, "stable_charges": [0], "transition_levels": []}, "second_code": {"method": "For a random sample, VASP repeated this study in DD-RSH-CAM with its own PAW files, from the same structures of r²SCAN's, which it relaxed. It shares the host's gap, the step from the supercell's k-point to the valence-band top, the permittivity and r²SCAN's changes in a larger supercell. It tried only the spins that r²SCAN had, and made no search for a lower state.", "result": "Neither code has a settled deep level."}}}, "agreement": "The functionals r²SCAN+rVV10, HSE06 and DD-RSH-CAM agree that this defect stays neutral, with no donor or acceptor level. These results aren't independent: the hybrids start from r²SCAN+rVV10's structures and spins, or from each other's, and try no other charge, and r²SCAN+rVV10 takes HSE06's band edges.", "formation_energy_from_the_elements_in_mid_gap": {"about": "The guest comes from its element at 0 K, and any atom that it replaces returns to its own, so no compound limits their chemical potentials. The Fermi level is in the middle of HSE06's gap, and each method has its own lowest charge there. The elements have r²SCAN's structures and magnetic orders in each method, but for weak moments and moves worth under 0.05 eV, and any change that r²SCAN found in a larger supercell is added in each. Unless it's noted otherwise, the r²SCAN and rev-vdW-DF2 values are VASP's, shifted by our DFT code's difference from it on single points in r²SCAN. The HSE06 value comes from the same code and supercells as its levels, with no dispersion forces. The rev-vdW-DF2 value comes from single points in VASP on r²SCAN's structures and spins, at each charge within 0.5 eV of the lowest in r²SCAN. HSE06's and rev-vdW-DF2's formation energies haven't been checked against measurements. HSE06's value rests on elemental La, and a hybrid is poorly suited to a metal with partly filled d bands.", "r²SCAN+rVV10": {"program": "VASP, shifted towards our DFT code", "charge": 0, "energy_eV": -3.46}, "HSE06": {"program": "our DFT code", "charge": 0, "energy_eV": -3.55, "by_charge_with_fermi_level_at_valence_band_top_eV": {"0": -3.55}}, "rev-vdW-DF2": {"program": "VASP, shifted towards our DFT code", "charge": 0, "energy_eV": -2.89}, "agreement": {"on_the_sign": "they agree", "spread_eV": 0.66, "spread_as_percent_of_the_mean_size": 20}}, "explaining_quantities": {"about": "These are for the first supercell, and the charges that came out stable, except those whose energy is only an estimate. Each functional relaxes from the last one's structure, and stops once it's predicted to gain under 8 meV more (16 in r²SCAN, after its first step), so distances may be a few hundredths of an Å off its own minimum, or still the last one's. One k-point can split bonds that should be equal, by as much as 6% for a soft centre in a narrow gap, and so a splitting of that size doesn't show a real distortion. A guest's move off its site may be false too. Orbitals are Kohn–Sham ones at the supercell's one k-point, which misses the band edges, and count from that functional's own valence-band top with no correction for the cell's charge, so they aren't transition levels. The nearest atoms needn't all be bonded.", "host_band_edges_on_r²SCAN+rVV10's_structure_with_the_mean_potentials_aligned": {"r²SCAN+rVV10": {"valence_band_top_eV": 0.0, "conduction_band_bottom_eV": 0.66}, "HSE06": {"valence_band_top_eV": -0.18, "conduction_band_bottom_eV": 0.66}}, "host_static_permittivity_in_r²SCAN_principal_values": [23.5, 102.9, 102.9], "r²SCAN+rVV10": {"moments_and_shares": "within VASP's atomic spheres", "nearest_atoms_of_the_replaced_atom_Å": {"Te": [3.05, 3.08, 3.11, 3.25, 3.27, 3.28]}, "by_charge": {"0": {"nearest_atoms_Å": {"Te": [3.22, 3.22, 3.23, 3.23, 3.24, 3.24]}, "guest_off_its_site_Å": 0.08, "largest_move_of_a_host_atom_Å": 0.15, "the_cell's_moment_μB": 0, "highest_filled_orbital": {"eV": -0.32, "percent_on_the_guest": 1}, "lowest_empty_orbital": {"eV": 1.18, "percent_on_the_guest": 2}}}}, "HSE06": {"moments_and_shares": "Hirshfeld's and Voronoi's, in our DFT code", "nearest_atoms_of_the_replaced_atom_Å": {"Te": [3.05, 3.07, 3.09, 3.25, 3.27, 3.27]}, "by_charge": {"0": {"nearest_atoms_Å": {"Te": [3.2, 3.2, 3.22, 3.22, 3.22, 3.23]}, "guest_off_its_site_Å": 0.08, "largest_move_of_a_host_atom_Å": 0.15, "the_cell's_moment_μB": 0, "highest_filled_orbital": {"eV": -0.31, "percent_on_the_guest": 1}, "lowest_empty_orbital": {"eV": 1.46, "percent_on_the_guest": 1}}}}, "DD-RSH-CAM": {"moments_and_shares": "Hirshfeld's and Voronoi's, in our DFT code", "nearest_atoms_of_the_replaced_atom_Å": {"Te": [3.05, 3.08, 3.11, 3.25, 3.27, 3.28]}, "by_charge": {"0": {"nearest_atoms_Å": {"Te": [3.2, 3.2, 3.22, 3.23, 3.23, 3.24]}, "guest_off_its_site_Å": 0.08, "largest_move_of_a_host_atom_Å": 0.15, "the_cell's_moment_μB": 0, "highest_filled_orbital": {"eV": -0.34, "percent_on_the_guest": 1}, "lowest_empty_orbital": {"eV": 1.27, "percent_on_the_guest": 1}}}}}, "structure": {"host": {"relaxed_in": "r²SCAN+rVV10", "relaxed_by": "our DFT code", "cell": {"a": 4.395, "c": 31.38}, "sites": [["Bi", "6c", 0, 0, 0.3984], ["Te", "3a", 0, 0, 0], ["Te", "6c", 0, 0, 0.2137]], "starting_structure": "a measured one from the Crystallography Open Database"}, "defect_in_r²SCAN+rVV10": {"supercell_vectors_Å": [[-10.987, 3.806, 0.0], [-2.197, 6.344, -10.46], [-2.197, -8.881, -10.46]], "the_16_nearest_atoms_from_the_guest_by_charge_Å": {"0": [["Te", 2.25, -1.36, 1.85], ["Te", -2.29, -1.37, 1.8], ["Te", 0.01, 2.58, 1.94], ["Te", -0.04, -2.55, -1.99], ["Te", -2.2, 1.28, -2.0], ["Te", 2.22, 1.32, -1.95], ["Bi", -2.17, 3.8, 0.14], ["Bi", 2.19, 3.8, 0.15], ["Bi", -4.39, -0.02, 0.07], ["Bi", 4.4, -0.03, 0.11], ["Bi", 2.2, -3.82, 0.08], ["Bi", -2.23, -3.84, 0.08], ["Bi", 2.2, -1.28, -4.04], ["Bi", -2.2, -1.25, -4.06], ["Bi", 0.01, 2.57, -4.04], ["Te", 0.02, -2.49, 4.67]]}}}, "notes": {"on all the methods": ["Charges from +2 to −2 were calculated, in a supercell of 50 atoms whose images lie 11.6 Å apart. There, at one mean-value k-point, away from Γ, VASP relaxed 37 defect structures with PBEsol, and then, with r²SCAN+rVV10, the best at each charge that the defect held. A relaxation stops, often at its first step in the second functional, once it is predicted to gain under 4 meV more in the first or 8 meV in the second (16 after its first step), and that gain is counted. One that runs out of steps may have up to 50 meV left. The size correction (after Kumagai and Oba) uses a static permittivity of 23 to 103 by axis. Of the structures in PBEsol, 4 began from random distortions, at a charge of 0. Where PBEsol left other forms near the best there, the lowest few were relaxed in r²SCAN+rVV10 too. That stage found no clearly lower state that is counted.", "An electron that might trap itself beside it wasn't sought.", "Only the nearest neighbours are listed, so longer bonds may be left out.", "Every value leaves out spin–orbit coupling, which in r²SCAN+rVV10 narrows the host's gap by 0.60 eV (88%).", "The host was relaxed with its symmetry kept. On a coarser k-mesh that both codes took, VASP's gap with the supercell's PAW files differs from our DFT code's in HSE06 by −0.060 eV (−7.1%), and in DD-RSH-CAM by −0.023 eV (−3.4%). The conduction-band bottom is set by our DFT code's gap, so depths below it from VASP's cells would change by as much against VASP's own.", "DD-RSH-CAM's share of exact exchange comes from the electronic permittivity in r²SCAN, and wasn't made self-consistent. Fitted to the screening in the random-phase approximation on r²SCAN's bands, its inverse range is 1.16 Å⁻¹.", "Spin–orbit coupling closes the host's gap in r²SCAN, or nearly does, and may invert its bands, so that gap's change may understate how far the edges move.", "The search can still miss a lower structure. In 91 settled defects of a random sample, twelve further random starting structures at each charge that they held lowered the least energy at some Fermi level by over 0.1 eV in 11, in r²SCAN's first supercell. The median of those falls was 0.4 eV (17% of the gap), and the largest 1.9 eV. Counting unstable charges too, 27 of 424 states fell by over 0.1 eV. This record's values include no such further random structures.", "To scale any error here, 0.1 eV is 12% of this crystal's gap in HSE06. The tests and other runs of ours that the methods' notes cite mostly used earlier builds of the programs."], "on r²SCAN+rVV10": ["Aligned by the mean electrostatic potential, HSE06's valence-band top lies 0.18 eV below r²SCAN+rVV10's, and its conduction-band bottom level with r²SCAN+rVV10's, whose gap is 0.66 eV with the supercell's settings. Unless it is said below, a deep level stays put while those edges move, so its depth changes by that edge's shift.", "With r²SCAN+rVV10, VASP also relaxed the states that are stable or nearly so in a larger supercell, of 95 atoms whose images lie 15.2 Å apart, and corrected them likewise. That changed their energies by −0.23 eV at 0. In that cell they and the perfect crystal were last relaxed with four k-points in place of one, which by itself changed their energies by up to 0.20 eV. The results include those changes, while the structures are the first cell's. Any other charge takes the change of the nearest one that was repeated. Counting from the valence-band top, the first cell alone gave no level in the gap. A still larger cell might move the formation energy by up to as much again, either way.", "The defect is neutral at every Fermi level, with no level in the gap.", "At a charge of 0, it has 6 Te at 3.22 to 3.24 Å, where Bi had 6 Te at 3.06 to 3.26 Å.", "Where La has a partly filled d or f shell, its levels are less sure, since r²SCAN misplaces such a shell.", "With the Fermi level at the valence-band top, the formation energy is 1.59 eV at a charge of +2. By these runs that charge is never stable, and in a larger cell the defect may not keep it.", "The chemical potentials rest on energies at 0 K in r²SCAN+rVV10, by our DFT code, of the elements, the host and any competing phases, each relaxed within its symmetry and searched for lower magnetic states in small cells. Those phases were picked from lists of known and predicted crystals by earlier calculations and learned potentials' estimates, so one may have been missed. Unmeasured cells that seem to be only the host with a little of the guest weren't counted.", "The potentials depend on a compound of which our lists have no measured structure. If it isn't really so stable, the defect would usually cost less."], "on HSE06": ["Our DFT code then relaxed the perfect cell and two of the defect's structures in HSE06, on the same lattice but without dispersion forces. The perfect cell's atoms moved by up to 0.03 Å, which gained 0.03 eV, and the defect's structures were given the same moves beforehand. The valence-band top and the gap of 0.86 eV are HSE06's by our DFT code for the crystal's own cell, whose atoms were relaxed likewise, but on a k-mesh and with its symmetry kept. That widened the gap by 0.02 eV.", "At each structure's end our DFT code searched for a lower electronic state, with the net spin free. The atoms were held in that search, so it can miss a state that is lower only once they have moved. For the states that count it found none more than 0.03 eV lower.", "With r²SCAN+rVV10, VASP also relaxed the states that are stable or nearly so in a larger supercell, of 95 atoms whose images lie 15.2 Å apart, and corrected them likewise. That changed their energies by −0.23 eV at 0. In that cell they and the perfect crystal were last relaxed with four k-points in place of one, which by itself changed their energies by up to 0.20 eV. HSE06 wasn't run in that cell, and its energies at those charges are given the same changes. Any other charge takes the change of the nearest one that was repeated.", "The defect is neutral at every Fermi level, with no level found in the gap. No positive state was found to be stable in the gap (though the crossing (+2/0) lies only 0.40 eV inside the valence band). No negative state was found to be stable in the gap.", "Counting from the valence-band top, the study from r²SCAN+rVV10's energies, in HSE06's gap of 0.84 eV on r²SCAN's structure, has no level in the gap.", "At a charge of 0, it has 6 Te at 3.20 to 3.23 Å, where Bi had 6 Te at 3.05 to 3.25 Å.", "The defect's own relaxation in HSE06 gained 0.03 eV at +2 and 0.01 eV at 0.", "Where La has a partly filled d or f shell, its levels are less sure, since its starting structures and spins come from semilocal functionals, and a hybrid too can misplace such a shell."], "on DD-RSH-CAM": ["Our DFT code then relaxed the perfect cell and two of the defect's structures in DD-RSH-CAM, on the same lattice but without dispersion forces. The perfect cell's atoms hardly moved. The valence-band top and the gap of 0.70 eV are DD-RSH-CAM's by our DFT code for the crystal's own cell, whose atoms were relaxed likewise, but on a k-mesh and with its symmetry kept. That hardly changed the gap. DD-RSH-CAM's share of exact exchange falls from 100% at short range to 4% at long range, which is the inverse of the crystal's electronic permittivity, and is half way between at 0.4 Å.", "At each structure's end our DFT code searched for a lower electronic state, with the net spin free. The atoms were held in that search, so it can miss a state that is lower only once they have moved. For the states that count it found none more than 0.03 eV lower.", "With r²SCAN+rVV10, VASP also relaxed the states that are stable or nearly so in a larger supercell, of 95 atoms whose images lie 15.2 Å apart, and corrected them likewise. That changed their energies by −0.23 eV at 0. In that cell they and the perfect crystal were last relaxed with four k-points in place of one, which by itself changed their energies by up to 0.20 eV. DD-RSH-CAM wasn't run in that cell, and its energies at those charges are given the same changes. Any other charge takes the change of the nearest one that was repeated.", "The defect is neutral at every Fermi level, with no level found in the gap. No positive state was found to be stable in the gap. No negative state was found to be stable in the gap.", "Counting from the valence-band top, the study from r²SCAN+rVV10's energies, in HSE06's gap of 0.8 eV, has no level in the gap.", "At a charge of 0, it has 6 Te at 3.20 to 3.24 Å, where Bi had 6 Te at 3.06 to 3.26 Å.", "The defect's own relaxation in DD-RSH-CAM gained 0.01 eV at +2 and 0.01 eV at 0.", "Where La has a partly filled d or f shell, its levels are less sure, since its starting structures and spins come from semilocal functionals, and a hybrid too can misplace such a shell."]}, "run_times": ["HSE06 single point, with a search for lower states, in our DFT code (50 atoms): 195 s on 8 vCPUs (AMD EPYC).", "HSE06 relaxation, with a search for lower states, in our DFT code (50 atoms): 16 s on one H200.", "HSE06 band edges of the host in our DFT code, 2 runs (5 atoms): 8 to 13 s each on 16 vCPUs (AMD EPYC, Intel Xeon).", "HSE06 relaxation of the host's own cell in our DFT code (5 atoms): 56 s on 8 vCPUs (Intel Xeon).", "HSE06 relaxation, with a search for lower states, in our DFT code, 2 runs (50 atoms): 257 to 319 s each on 8 vCPUs (AMD EPYC).", "DD-RSH-CAM single point, with a search for lower states, in our DFT code (50 atoms): 228 s on 8 vCPUs (AMD EPYC).", "DD-RSH-CAM relaxation, with a search for lower states, in our DFT code, 3 runs (50 atoms): 136 to 597 s each on 8 vCPUs (AMD EPYC).", "DD-RSH-CAM band edges of the host in our DFT code (5 atoms): 8 s on 16 vCPUs (AMD EPYC).", "DD-RSH-CAM relaxation of the host's own cell in our DFT code (5 atoms): 15 s on 8 vCPUs (AMD EPYC).", "HSE06 single point of a reference in our DFT code, 2 runs (2 to 4 atoms): 16 to 62 s each on 8 vCPUs (AMD EPYC).", "r²SCAN+rVV10 single point, with a search for lower states, in our DFT code, 2 runs (50 atoms): 40 to 86 s each on 8 vCPUs (AMD EPYC).", "r²SCAN+rVV10 single point of a reference in our DFT code, 2 runs (2 to 4 atoms): 6 to 11 s each on 8 vCPUs (Intel Xeon)."]}